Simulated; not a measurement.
{"material": "amorphous In₄₆Zn₃₅Sn₁₉ oxide", "nominal_atomic_percent": {"In": 19.01, "O": 58.68, "Sn": 7.85, "Zn": 14.46}, "how_its_cells_were_made": "The learned potential PET-MAD-S 1.6 cooled 6 melts of about 102 atoms (starting temperature 3100 to 3900 K) at 68 to 85 K/ps, with its pressure corrected to DFT's, to 45% of their starting temperature, and then to 300 K in a few ps. VASP, in r²SCAN+rVV10 without spin, then relaxed each glass's atoms and volume at 0 K. Springs kept the hot anions from pairing. So fast a quench leaves more disorder than a real glass has, and the composition may really crystallise or unmix.", "cell": "Number 3 of 6. One cell's values scatter about the glass's.", "atoms_in_the_cell": {"In": 20, "O": 61, "Sn": 8, "Zn": 15}, "structure": {"method": "A learned potential's quench, last relaxed in r²SCAN+rVV10 by our DFT code.", "cubic_cell_side_angstrom": 10.964, "positions_angstrom": {"In": [[4.07, 0.68, 4.38], [8.24, 8.82, 8.08], [1.19, 2.69, 6.54], [5.67, 7.43, 2.17], [5.19, 6.33, 9.26], [5.05, 3.45, 6.88], [1.62, 9.28, 2.64], [9.55, 4.33, 5.11], [3.91, 8.29, 4.77], [2.58, 9.66, 10.5], [8.78, 1.05, 6.42], [10.26, 5.91, 7.82], [7.71, 2.6, 0.89], [10.27, 1.3, 3.13], [3.55, 1.19, 8.11], [8.47, 5.9, 10.76], [0.32, 10.92, 8.28], [9.89, 8.71, 5.05], [4.63, 4.77, 3.89], [1.8, 3.56, 3.21]], "O": [[5.13, 2.58, 8.81], [2.82, 3.38, 7.65], [9.63, 9.94, 9.13], [0.09, 5.0, 3.79], [9.89, 9.0, 0.71], [6.78, 4.95, 9.88], [5.54, 0.78, 2.95], [6.08, 4.09, 5.18], [3.44, 7.87, 2.69], [4.57, 1.47, 6.23], [7.57, 10.78, 7.65], [6.57, 9.27, 2.05], [1.84, 0.61, 6.92], [6.69, 7.9, 9.17], [5.83, 1.98, 0.38], [8.25, 5.72, 4.31], [1.71, 10.73, 1.17], [1.11, 6.33, 8.93], [4.42, 10.18, 0.21], [1.14, 9.04, 9.06], [4.84, 7.4, 0.2], [8.17, 2.23, 9.77], [3.64, 5.14, 10.19], [5.5, 6.79, 4.44], [10.69, 0.96, 10.41], [1.73, 5.18, 1.67], [7.25, 2.54, 7.14], [2.67, 5.0, 4.6], [8.43, 5.06, 6.9], [1.0, 2.04, 4.56], [2.65, 10.11, 4.33], [4.72, 5.44, 1.97], [0.64, 7.67, 3.69], [0.33, 4.63, 6.41], [9.37, 7.25, 9.23], [7.25, 0.64, 5.04], [8.43, 8.92, 3.76], [9.12, 2.4, 4.56], [0.47, 2.53, 1.85], [5.24, 9.8, 5.1], [3.73, 2.77, 3.61], [7.13, 10.51, 10.52], [6.72, 3.42, 2.63], [7.61, 6.7, 1.52], [3.86, 8.18, 8.94], [2.58, 7.41, 6.1], [5.08, 10.73, 8.43], [9.5, 4.51, 9.26], [1.77, 7.9, 0.56], [9.0, 4.21, 1.15], [3.18, 2.59, 0.82], [7.91, 7.84, 6.32], [5.62, 5.54, 7.34], [8.77, 0.88, 1.61], [10.75, 7.22, 6.24], [2.21, 0.63, 9.58], [10.4, 1.94, 7.57], [10.3, 10.37, 6.32], [0.93, 3.35, 10.18], [10.95, 10.38, 3.62], [10.45, 6.3, 0.58]], "Sn": [[1.2, 6.23, 5.16], [6.94, 6.15, 5.81], [7.73, 3.85, 8.49], [9.13, 10.73, 10.9], [3.2, 6.35, 0.96], [0.06, 7.8, 10.31], [5.44, 9.27, 9.78], [1.53, 1.62, 0.3]], "Zn": [[4.8, 2.39, 2.01], [6.99, 2.33, 4.2], [4.48, 3.26, 10.48], [10.19, 2.63, 9.41], [6.63, 1.07, 9.08], [5.97, 10.86, 6.55], [2.26, 7.7, 7.97], [7.81, 5.04, 2.59], [5.91, 10.95, 1.21], [1.05, 10.95, 5.21], [6.86, 10.08, 3.88], [0.18, 6.36, 2.35], [0.01, 4.27, 0.69], [2.08, 4.55, 9.12], [8.46, 8.46, 1.96]]}}, "density": {"method": "The volume that VASP's r²SCAN+rVV10 gave after the learned potential's quench.", "known_error": "It was 4% from the measured density (root mean square) in 45 oxide glasses and dense films.", "g_per_cm3": 6.56}, "thermal_conductivity": {"method": "Calculated by the harmonic theory of Allen and Feldman, in r²SCAN+rVV10 without spin, by our plane-wave PAW DFT code. That relaxed the cell's atoms again at its volume, to 0.003 eV/Å, and found its force constants by perturbation theory, at 500 eV and Γ. They were interpolated to 4×4×4 wavevectors, with the long-ranged forces of the Born charges. A mode's diffusivity sums its couplings to the others by the heat flux, and we gave that sum's delta function a Gaussian's standard deviation of 0.94 meV, which is four spacings of the lower half of the modes. The modes have Bose–Einstein statistics, and the structure is frozen at every temperature. Anharmonicity, the long free paths of sound waves, any electrons' heat and a film's interfaces are left out.", "known_error": "It usually reads low, and it failed its check on films. For about 55 bulk oxide glasses at room temperature, it gave a median 0.8 of the measured value, and 0.65 to 1.1 for eight in ten. About a quarter of those were measured as diffusivities, which we multiplied by our own heat capacities. For 19 oxide and nitride films the median was 0.8 too, but that range was 0.5 to 1.6, and it predicted the changes between one laboratory's films no better than assuming none. In–Zn and In–Ga–Zn oxides read 0.45 to 0.75, and no oxide of Hf or Zr could be checked. Other temperatures are nearly unchecked, and the cold values can be much lower still, as Si₃N₄'s was at 100 K.", "at_300_k_w_per_m_k": 0.84, "along_x_y_and_z_at_300_k_w_per_m_k": [0.848, 0.795, 0.876], "by_temperature_w_per_m_k": {"100 K": 0.471, "150 K": 0.621, "200 K": 0.723, "250 K": 0.793, "300 K": 0.84, "400 K": 0.896, "500 K": 0.926, "600 K": 0.944}}, "dielectric_response": {"method": "Perturbation theory in r²SCAN+rVV10 by our DFT code, on a shifted 2×2×2 mesh, with the ions' part from the harmonic modes at Γ. One soft mode can dominate that part in a cell.", "known_error": "These weren't themselves checked against measurements. In 356 oxide cells both constants were a median 2% above those of a method in VASP, whose static constant erred by about 25% against measured oxides. That one was 1.6 to 1.8 times too high for five of nine films with much La or Zr, and only 0.4 to 0.6 of the four highest measured constants, those of Nb₂O₅, SrTa₂O₆, LaLuO₃ and a bismuth borate.", "electronic_dielectric_constant": 4.49, "static_dielectric_constant": 15.9, "mean_born_charges_e": {"In": 3.26, "O": -2.13, "Sn": 4.02, "Zn": 2.17}}, "run_times": ["r²SCAN+rVV10 relaxation, perturbation theory with a field and Allen–Feldman sums in our DFT code (104 atoms): 776 s on 16 vCPUs (AMD EPYC)."]}